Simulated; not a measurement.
{"reaction": "[Zr(OH)₄(H₂O)₂] + C₃H₄O₄ ⇌ [Zr(C₃H₂O₄)(OH)₂(H₂O)₄]", "what": "Exchange of hydroxide, oxide or water for C₃H₄O₄, to give Zr(IV) with 1 × malonate, at a net charge of 0", "ligand": {"name": "malonate", "as_a_neutral_molecule": "C₃H₄O₄", "SMILES_without_its_movable_protons,_and_with_its_donors_numbered": "[O-:1]C(=[O:2])CC([O-:3])=[O:4]"}, "about": "An equilibrium in water at 25 °C and infinite dilution, of the sort that decides what wet etches, cleans and polishes dissolve and keep in solution. A complex here has one central atom, and is given in its lowest form found, with whatever number of bound waters that has. Ions and ligands are crossed to fill series, so many of these species would really precipitate, polymerise or react further, or form too slowly to be seen, and none of that is considered.", "series": ["Exchange of hydroxide, oxide or water for C₃H₄O₄, to give M(IV) with 1 × malonate, at a net charge of 0", "Exchange of hydroxide, oxide or water for L, with a charge of 0, to give Zr(IV) with 1 × L, at a net charge of 0", "Exchange of hydroxide, oxide or water for C₃H₄O₄, to give Zr(IV) with n × malonate, at a net charge of 0", "Exchange of hydroxide, oxide or water for C₃H₄O₄, to give Zr(IV) with 1 × malonate, at a net charge of q"], "method": {"solvent": "There are two models of the water, both inside a continuum. The fuller one gives each solute 12 explicit outer waters, beyond any that are bound to its centre. The other has no outer waters. The continuum has no hydrogen bonds, and hydrates small or highly charged ions too weakly, so without outer waters a reaction that neutralises charge is often too favourable by many powers of ten.", "structures": "The learned potential OrbMol-v2, with a cheap continuum and corrections from DFT, searched the number of bound waters, the donors, the protons' places, the shape and the conformation. The lowest forms were then relaxed in B3LYP-D4 by PySCF, in C-PCM water with SMD's radii, with def2-SVP on H to F, def2-TZVP on heavier atoms (less the main groups' f functions), and diffuse functions on N, chalcogens and halogens. They were ranked by their free energy in ωB97M-V, the main method, less 8 kJ/mol for each bound water, which is our estimate of its gain from outer waters. The lowest was given outer waters, as were any close second and any likely form with one or two more bound waters, which may last only among outer ones. The lowest of those was then taken, by that method and the potential's vibrations, or by DFT's own where those were in doubt. It's used in every method. The model with no outer waters uses the form from which that cluster was begun, which needn't be its own lowest. Except under its clusters, a species is described below as it is with no outer waters.", "outer_waters": "The learned potential searched about 250 arrangements of the outer waters on that form, and B3LYP-D4 relaxed the whole of the likeliest cluster in which the solute keeps its protons and ligands. Its vibrations are from one-sided differences of DFT's forces, less the potential's estimate of their anharmonic error. A solute X has the chemical potential of X(H₂O)₁₂, less that of (H₂O)₁₂ at a twelfth of the liquid's concentration. One minimum so stands for the liquid's many arrangements. Bound waters may come off as it relaxes, which leaves more than 12 outer ones, and those further ones are subtracted at water's own chemical potential. The solute's conformation isn't searched again among the waters, so it may keep an inner hydrogen bond that they would really open. A free ligand, or an ion with only water's ligands, usually has the mean of two or three independent searches. Any CCSD(T) value with outer waters is ωB97M-V's, plus what CCSD(T) changes in the reaction without them, in which each proton is for this counted as H₃O⁺ less H₂O. There is none if a species has another form among the waters.", "free_energies": "All methods share the terms for nuclear motion: a rigid rotor with B3LYP-D4's unscaled harmonic vibrations, from differences of its forces, with Grimme's free-rotor entropy for modes under about 100 cm⁻¹. Small imaginary wavenumbers, which waters' nearly free turns often give, count as real. The terms include the spin's multiplicity and the symmetry number, which for a complex and its clusters is that of its donors on the nearest ideal polyhedron, halved if it's chiral and its ligand isn't. A linear complex has the whole molecule's, if that is larger. Other forms, conformers and orbital degeneracy aren't counted. Solutes are at 1 mol/L, and water is the pure liquid.", "stand_ins": "So it searched again, with a closed-shell element standing in for the centre, for the outer waters of [Zr(OH)₄(H₂O)₂], and for the outer waters of [Zr(C₃H₂O₄)(OH)₂(H₂O)₃]. DFT relaxed both results with the real element, and the second was taken if it was clearly lower or a new form.", "open_forms": "Where one of the free ligand's lowest forms was closed by a hydrogen bond from an acidic OH, its open conformers were searched too, and the lowest was also given outer waters, unless it lay far higher.", "energies": "Final energies are single points by PySCF, in the def2-TZVPD basis with density fitting, in SMD's continuum of water at 25 °C, with SMD18's radii for Br and I and at least 2 Å for each metal. Elements past Kr have def2's scalar-relativistic core potentials, and there is no other relativity, no spin–orbit coupling and no counterpoise correction. The second continuum is C-PCM, with 1.2 times the van der Waals radii (1.32 Å for H, and at least 2.4 Å for metals) and no surface tensions. The values in a vacuum are on the same structures. There most ions with two or more negative charges don't bind their last electrons, which only the basis holds in. CCSD(T) is a composite estimate of its basis limit in a vacuum, with ωB97M-V's solvation energy added: Hartree–Fock in quadruple zeta, MP2's correlation extrapolated from triple and quadruple zeta (both by PySCF), and Psi4's DLPNO-CCSD(T) less its local MP2 in triple zeta, with its normal cut-offs, but for a tight one on pairs and looser ones on triples. The bases are jun-cc-pV(n+d)Z for H, B to F and Al to Cl, cc-pwCVnZ for the d block, and aug-cc-pwCVnZ less its highest diffuse shell for the heavier p block, with core potentials from Cu on. The d block's outer cores and the heavier p block's d shells are correlated, and other cores are frozen. On 14 small reactions of ours, the local approximation was 0.014 eV (0.6% of their mean size) from canonical CCSD(T) on average, and at most 0.04 eV (3%), and bound every complex a little too weakly. ", "water": "With outer waters, a water molecule's chemical potential is the step from (H₂O)₁₂ to (H₂O)₁₃, by the means of about 16 searches of each. Without them, it's that of one molecule in the continuum, at 55.34 mol/L.", "properties": "Charges, spins and Wiberg's bond orders are of ωB97M-V's orbitals in SMD, in intrinsic atomic orbitals that are built on the free atoms' Hartree–Fock orbitals. The frontier levels are that calculation's too, where the lowest empty one is often a diffuse state, and the dipole is about the centre of mass.", "tests": "Of 464 species that were searched again with twice the starts, 13 came out over 14 kJ/mol lower with outer waters, which is 2.5 powers of ten in a constant, and 13 as much higher. The largest fall was 25 kJ/mol. Of 925 searches of outer waters on ions that had several, 1 ended over 25 kJ/mol above their middle one, or the lower of two. Such a stray is left out, but wouldn't be noticed in a complex with a ligand, which nearly always has only one. In 189 reactions with no outer waters, ωB97M-V/def2-QZVPPD was 2.9 kJ/mol from the main method on average (4.2% of their free energies' mean size). In 189 reactions with no outer waters, ωB97M-V by Psi4 was 0.9 kJ/mol from the main method on average (1.3% of their free energies' mean size).", "runs": "The runs below include those on rival forms, whose warnings needn't apply to the forms that are used."}, "results": [{"model": "with 12 outer waters", "equation": "[Zr(OH)₄(H₂O)₂] + C₃H₄O₄ ⇌ [Zr(C₃H₂O₄)(OH)₂(H₂O)₄]", "known_error": "We found too few measured constants of this sort to check it. As a rough guide, this is the check of our binding constants. Against 553 binding constants that were measured, or follow from measured constants, ωB97M-V's values with 12 outer waters were 2.5 powers of ten off on average (50% of their mean size), with a mean error of +1.8.", "scatter": "Independent searches of one solute's outer waters scatter by about 6 kJ/mol, which here is a standard deviation of about 1.3 in the value.", "log₁₀ K of exchange": {"ωB97M-V": 10.1, "PBE0-D3(BJ)": 7.0, "r²SCAN-D4": 8.3}, "agreement": "The 3 methods agree in sign, and span 3.1, or 31% of ωB97M-V's value. They share the structures and the model of the water, whose errors aren't in that spread."}, {"model": "with no outer waters", "equation": "[Zr(OH)₄(H₂O)₂] + C₃H₄O₄ ⇌ [Zr(C₃H₂O₄)(OH)₂(H₂O)₃] + H₂O", "known_error": "We found too few measured constants of this sort to check it. As a rough guide, this is the check of our binding constants. Against 553 binding constants that were measured, or follow from measured constants, ωB97M-V's values with no outer waters were 9.3 powers of ten off on average (185% of their mean size), with a mean error of +9.3.", "log₁₀ K of exchange": {"ωB97M-V": 8.9, "PBE0-D3(BJ)": 8.8, "r²SCAN-D4": 9.2, "LC-ωPBE-D3(BJ)": 9.0, "CCSD(T)": 9.1}, "agreement": "The 5 methods agree in sign, and span 0.4, or 4% of ωB97M-V's value. They share the structures and the model of the water, whose errors aren't in that spread.", "in_another_continuum": {"ωB97M-V in C-PCM": 7.3}}], "free_energy's_parts_kJ_per_mol": {"ωB97M-V energy in a vacuum": -21.0, "ωB97M-V SMD solvation": -62.0, "B3LYP-D4 nuclear motion, with spin and symmetry": 32.0, "total with no outer waters": -51.0, "ωB97M-V change to the model with outer waters": -6.4, "total with 12 outer waters": -57.4}, "species": [{"species": "[Zr(OH)₄(H₂O)₂]", "spin": "singlet", "coordination_number": 6, "shape": "distorted octahedral", "opposite_each_other": ["H₂O and OH", "H₂O and OH", "OH and OH"], "bonds_to_the_centre": [{"donor": "OH", "B3LYP-D4_lengths_Å": [2.015, 2.015, 2.033, 2.061], "ωB97M-V_bond_orders": [0.83, 0.83, 0.79, 0.7]}, {"donor": "H₂O", "B3LYP-D4_lengths_Å": [2.362, 2.386], "ωB97M-V_bond_orders": [0.27, 0.25]}], "ωB97M-V_charges_e": {"Zr": 1.71, "H₂O, on average": 0.15, "OH, on average": -0.51}, "most_positive_proton": {"on": "O", "ωB97M-V_charge_e": 0.434, "B3LYP-D4_bond_length_Å": 0.97}, "ωB97M-V_levels_eV": {"highest filled": -10.62, "lowest empty": 0.563}, "ωB97M-V_dipole_D": 12.21, "ωB97M-V_SMD_solvation_energy_kJ_per_mol": -176.8, "CCSD_T1_diagnostic": 0.0161, "B3LYP-D4_zero_point_energy_kJ_per_mol": 250.1, "symmetry_number": 2, "searched": {"relaxations by the learned potential": 264, "constitutions ranked by DFT": 14, "forms that DFT began to relax": 6}, "other_forms": [{"form": "[Zr(OH)₄(H₂O)]", "spin": "singlet", "shape": "trigonal bipyramidal", "donors": {"OH": 4, "H₂O": 1}, "free_energy_above_it_with_no_outer_waters_kJ_per_mol": {"ωB97M-V": 7.4, "PBE0-D3(BJ)": 0.7, "r²SCAN-D4": 7.3, "LC-ωPBE-D3(BJ)": 3.1}}, {"form": "[Zr(OH)₄(H₂O)₃]", "spin": "singlet", "shape": "capped octahedral", "donors": {"H₂O": 3, "OH": 4}, "free_energy_above_it_with_no_outer_waters_kJ_per_mol": {"ωB97M-V": 27.1, "PBE0-D3(BJ)": 32.0, "r²SCAN-D4": 24.3, "LC-ωPBE-D3(BJ)": 34.2}}], "its_clusters_with_outer_waters": [{"hydrogen_bonds_given_to_the_outer_waters": 7, "hydrogen_bonds_taken_from_them": 5, "ωB97M-V_charge_on_them_e": 0.01, "B3LYP-D4_bonds_to_the_centre_Å": {"OH": [2.018, 2.043, 2.054, 2.1], "H₂O": [2.294, 2.315]}, "ωB97M-V_chemical_potential_less_that_with_no_outer_waters_kJ_per_mol": -18.4}, {"hydrogen_bonds_given_to_the_outer_waters": 7, "hydrogen_bonds_taken_from_them": 4, "ωB97M-V_charge_on_them_e": 0.1, "B3LYP-D4_bonds_to_the_centre_Å": {"OH": [2.018, 2.028, 2.04, 2.074], "H₂O": [2.307, 2.366]}, "ωB97M-V_chemical_potential_less_that_with_no_outer_waters_kJ_per_mol": -4.7}, {"hydrogen_bonds_given_to_the_outer_waters": 8, "hydrogen_bonds_taken_from_them": 7, "ωB97M-V_charge_on_them_e": -0.05, "B3LYP-D4_bonds_to_the_centre_Å": {"OH": [2.003, 2.031, 2.077, 2.115], "H₂O": [2.304, 2.339]}, "ωB97M-V_chemical_potential_less_that_with_no_outer_waters_kJ_per_mol": -9.5}]}, {"species": "C₃H₄O₄", "spin": "singlet", "the_ligands'_movable_protons_are_on": {"carboxyl O": 2}, "most_positive_proton": {"on": "O", "ωB97M-V_charge_e": 0.434, "B3LYP-D4_bond_length_Å": 0.977}, "ωB97M-V_most_negative_donor's_charge_e": -0.59, "ωB97M-V_levels_eV": {"highest filled": -10.992, "lowest empty": 0.852}, "ωB97M-V_dipole_D": 4.01, "ωB97M-V_SMD_solvation_energy_kJ_per_mol": -56.5, "CCSD_T1_diagnostic": 0.0157, "B3LYP-D4_zero_point_energy_kJ_per_mol": 200.4, "symmetry_number": 1, "searched": {"relaxations by the learned potential": 352, "constitutions ranked by DFT": 2, "forms that DFT began to relax": 8}, "other_forms": [{"form": "C₃H₄O₄", "spin": "singlet", "the_ligands'_movable_protons_are_on": {"carboxyl O": 2}, "conformation": "closed by a hydrogen bond from an acidic OH to another of its oxygens", "free_energy_above_it_with_no_outer_waters_kJ_per_mol": {"ωB97M-V": -3.6, "PBE0-D3(BJ)": -7.9, "r²SCAN-D4": -8.0, "LC-ωPBE-D3(BJ)": -5.3}}], "forms_compared_with_outer_waters": {"about": "Each is from its own search, and as DFT left it. Their free energies are by ωB97M-V and the learned potential's vibrations, and are unsure by about 10 kJ/mol. ", "forms": [{"form": "C₃H₄O₄", "spin": "singlet", "the_ligands'_movable_protons_are_on": {"carboxyl O": 2}, "free_energy_kJ_per_mol": 0}, {"form": "C₃H₄O₄", "spin": "singlet", "the_ligands'_movable_protons_are_on": {"carboxyl O": 2}, "conformation": "closed by a hydrogen bond from an acidic OH to another of its oxygens", "free_energy_kJ_per_mol": 7}]}, "its_clusters_with_outer_waters": [{"hydrogen_bonds_given_to_the_outer_waters": 2, "hydrogen_bonds_taken_from_them": 4, "ωB97M-V_charge_on_them_e": 0.11, "ωB97M-V_chemical_potential_less_that_with_no_outer_waters_kJ_per_mol": 4.6}, {"hydrogen_bonds_given_to_the_outer_waters": 2, "hydrogen_bonds_taken_from_them": 5, "ωB97M-V_charge_on_them_e": 0.05, "ωB97M-V_chemical_potential_less_that_with_no_outer_waters_kJ_per_mol": -3.6}, {"hydrogen_bonds_given_to_the_outer_waters": 2, "hydrogen_bonds_taken_from_them": 3, "ωB97M-V_charge_on_them_e": 0.13, "ωB97M-V_chemical_potential_less_that_with_no_outer_waters_kJ_per_mol": 4.9}]}, {"species": "[Zr(C₃H₂O₄)(OH)₂(H₂O)₃]", "spin": "singlet", "coordination_number": 7, "shape": "distorted pentagonal bipyramidal", "opposite_each_other": ["H₂O and OH"], "bonds_to_the_centre": [{"donor": "carboxyl O of C₃H₂O₄", "B3LYP-D4_lengths_Å": [2.148, 2.151], "ωB97M-V_bond_orders": [0.49, 0.51]}, {"donor": "OH", "B3LYP-D4_lengths_Å": [1.988, 2.038], "ωB97M-V_bond_orders": [0.89, 0.78]}, {"donor": "H₂O", "B3LYP-D4_lengths_Å": [2.312, 2.358, 2.36], "ωB97M-V_bond_orders": [0.31, 0.29, 0.29]}], "ωB97M-V_charges_e": {"Zr": 1.74, "C₃H₂O₄": -1.33, "H₂O, on average": 0.17, "OH, on average": -0.47}, "most_positive_proton": {"on": "O", "ωB97M-V_charge_e": 0.441, "B3LYP-D4_bond_length_Å": 0.971}, "ωB97M-V_levels_eV": {"highest filled": -10.042, "lowest empty": 0.555}, "ωB97M-V_dipole_D": 22.19, "ωB97M-V_SMD_solvation_energy_kJ_per_mol": -264.5, "CCSD_T1_diagnostic": 0.0168, "B3LYP-D4_zero_point_energy_kJ_per_mol": 399.5, "symmetry_number": 0.5, "searched": {"relaxations by the learned potential": 660, "constitutions ranked by DFT": 89, "forms that DFT began to relax": 12}, "other_forms": [{"form": "[Zr(C₃H₂O₄)(OH)₂(H₂O)₂]", "spin": "singlet", "shape": "octahedral", "donors": {"carboxyl O of C₃H₂O₄": 2, "OH": 2, "H₂O": 2}, "free_energy_above_it_with_no_outer_waters_kJ_per_mol": {"ωB97M-V": -7.6, "PBE0-D3(BJ)": -13.6, "r²SCAN-D4": -7.3, "LC-ωPBE-D3(BJ)": -13.6}}, {"form": "[Zr(C₃H₃O₄)(OH)₃(H₂O)₂]", "spin": "singlet", "shape": "octahedral", "donors": {"carboxyl O of C₃H₃O₄": 1, "OH": 3, "H₂O": 2}, "the_ligands'_movable_protons_are_on": {"carboxyl O": 1}, "free_energy_above_it_with_no_outer_waters_kJ_per_mol": {"ωB97M-V": 10.0, "PBE0-D3(BJ)": 4.3, "r²SCAN-D4": 7.5, "LC-ωPBE-D3(BJ)": 8.0}}], "B3LYP-D4_harmonic_wavenumbers_cm⁻¹": "14 38 66 80 84 97 107 130 138 151 169 176 186 195 202 206 217 246 253 277 289 303 318 325 363 386 394 404 411 450 520 540 551 558 571 592 617 648 713 805 965 972 982 1164 1292 1320 1389 1406 1559 1565 1567 1627 1654 3043 3161 3739 3740 3743 3818 3818 3819 3822 3830", "B3LYP-D4_atoms_Å": "Zr 0.000 0.000 0.000; O -2.052 0.598 0.244; C -2.881 0.743 1.226; O -4.048 1.117 1.061; C -2.365 0.466 2.631; C -1.468 -0.755 2.765; O -0.551 -0.911 1.866; O -1.606 -1.529 3.718; H -1.747 1.339 2.911; H -3.202 0.402 3.334; O 1.895 0.025 -1.403; O 0.122 -2.266 -0.437; O -0.640 0.059 -1.934; O 1.963 -0.609 1.159; O 0.526 1.856 0.482; H 1.754 -0.801 2.089; H 2.590 -0.641 -1.275; H -1.593 0.172 -2.064; H 1.413 2.193 0.672; H 0.526 -2.852 0.225; H 1.618 -0.048 -2.332; H 2.701 0.022 1.173; H 0.460 -2.554 -1.301", "forms_compared_with_outer_waters": {"about": "Each is from its own search, and as DFT left it. Their free energies are by ωB97M-V and the learned potential's vibrations, and are unsure by about 10 kJ/mol. ", "forms": [{"form": "[Zr(C₃H₂O₄)(OH)₂(H₂O)₄]", "spin": "singlet", "shape": "dodecahedral", "donors": {"carboxyl O of C₃H₂O₄": 2, "H₂O": 4, "OH": 2}, "free_energy_kJ_per_mol": 0}, {"form": "[Zr(C₃H₂O₄)(OH)₂(H₂O)₂]", "spin": "singlet", "shape": "octahedral", "donors": {"carboxyl O of C₃H₂O₄": 2, "OH": 2, "H₂O": 2}, "free_energy_kJ_per_mol": 4}, {"form": "[Zr(C₃H₂O₄)(OH)₂(H₂O)₃]", "spin": "singlet", "shape": "capped trigonal prismatic", "donors": {"carboxyl O of C₃H₂O₄": 2, "H₂O": 3, "OH": 2}, "free_energy_kJ_per_mol": 19}]}, "its_clusters_with_outer_waters": [{"its_form_in_this_cluster": {"form": "[Zr(C₃H₂O₄)(OH)₂(H₂O)₄]", "spin": "singlet", "shape": "dodecahedral", "donors": {"carboxyl O of C₃H₂O₄": 2, "H₂O": 4, "OH": 2}}, "hydrogen_bonds_given_to_the_outer_waters": 7, "hydrogen_bonds_taken_from_them": 6, "ωB97M-V_charge_on_them_e": 0.05, "B3LYP-D4_bonds_to_the_centre_Å": {"carboxyl O of C₃H₂O₄": [2.172, 2.238], "OH": [2.059, 2.124], "H₂O": [2.232, 2.355, 2.364, 2.402]}, "ωB97M-V_chemical_potential_less_that_with_no_outer_waters_kJ_per_mol": -24.4}], "the_first_cluster's_B3LYP-D4_atoms_Å": "Zr 0.000 0.000 0.000; O 0.066 1.867 1.108; C 0.919 2.801 1.317; O 0.702 3.745 2.102; C 2.252 2.734 0.596; C 2.172 2.283 -0.853; O 1.423 1.293 -1.147; O 2.861 2.890 -1.702; H 2.771 3.695 0.670; H 2.854 1.976 1.127; O 2.033 -0.504 0.773; O -0.092 -0.490 2.350; O -1.133 0.537 -1.633; O -2.193 0.487 0.736; O -0.753 -1.975 0.207; O 0.977 -1.311 -1.695; H 2.173 -1.074 1.577; H 2.804 -0.686 0.170; H -0.299 -1.419 2.531; H -0.754 0.038 2.861; H -0.623 0.649 -2.448; H -2.269 0.732 1.689; H -2.803 -0.277 0.615; H -0.722 -2.486 -0.615; H 1.703 -0.945 -2.262; H 0.327 -1.736 -2.319; O 2.551 -2.204 2.793; H 2.242 -1.888 3.655; H 1.873 -2.860 2.497; O 3.041 1.894 -4.181; H 2.913 2.304 -3.281; H 2.222 2.077 -4.664; O 0.732 -3.770 1.551; H 0.188 -4.499 1.883; H 0.109 -3.129 1.106; O -4.962 -0.275 -4.089; H -4.289 -0.583 -3.433; H -5.542 0.316 -3.587; O -2.065 1.030 3.401; H -1.887 1.994 3.585; H -2.709 0.728 4.058; O 4.122 -1.288 -0.725; H 3.764 -2.200 -0.681; H 3.900 -0.997 -1.638; O 3.101 -0.621 -3.228; H 3.269 -1.256 -3.939; H 3.090 0.279 -3.654; O -3.031 -1.196 -2.367; H -2.380 -0.493 -2.078; H -3.362 -1.569 -1.525; O -0.819 -2.545 -3.269; H -0.852 -3.492 -3.065; H -1.691 -2.181 -2.973; O -1.444 3.614 3.739; H -2.130 4.198 3.382; H -0.683 3.687 3.102; O -3.402 -1.948 0.321; H -2.424 -2.130 0.403; H -3.848 -2.469 1.005; O 2.403 -3.573 -0.749; H 1.951 -3.806 0.088; H 1.849 -2.843 -1.102"}], "run_times": ["a search by a learned potential (OrbMol-v2, with a cheap continuum), with single points by B3LYP-D4 in C-PCM water in PySCF, 3 runs (3 to 21 atoms): 18 to 197 s each on 8 vCPUs (AMD EPYC).", "relaxation of the likeliest forms by B3LYP-D4 in C-PCM water, in PySCF, 4 runs (18 to 26 atoms): 191 to 1,211 s each on 8 vCPUs (AMD EPYC, Intel Xeon).", "a search by a learned potential (OrbMol-v2, with a cheap continuum), with single points and forces by B3LYP-D4 in C-PCM water in PySCF, 2 runs (11 to 21 atoms): 156 to 198 s each on 8 vCPUs (AMD EPYC, Intel Xeon).", "relaxation of the likeliest forms by B3LYP-D4 in C-PCM water, in PySCF, 3 runs (3 to 11 atoms): 17 to 144 s each on 4 vCPUs (AMD EPYC).", "vibrations by B3LYP-D4 in C-PCM water, in PySCF, 4 runs (3 to 12 atoms): 5 to 289 s each on 4 vCPUs (AMD EPYC).", "def2-TZVPD single points in PySCF, in four functionals in SMD water, and in ωB97M-V also in C-PCM and a vacuum, 15 runs (3 to 23 atoms): 11 to 1,134 s each on 4 vCPUs (AMD EPYC, Intel Xeon).", "vibrations by B3LYP-D4 in C-PCM water, in PySCF, 5 runs (15 to 23 atoms): 212 to 816 s each on 16 vCPUs (AMD EPYC).", "a search for forms with more bound waters by a learned potential (OrbMol-v2, with a cheap continuum), with single points by B3LYP-D4 in C-PCM water in PySCF, 2 runs (21 to 26 atoms): 81 to 89 s each on 8 vCPUs (Intel Xeon).", "a search of outer waters by a learned potential (OrbMol-v2, with a cheap continuum), 12 runs (47 to 62 atoms): 616 to 1,336 s each on 32 vCPUs (AMD EPYC, Intel Xeon).", "relaxation with outer waters by B3LYP-D4 in C-PCM water, in PySCF, 16 runs (47 to 59 atoms): 398 to 1,428 s each on 16 vCPUs (AMD EPYC, Intel Xeon).", "a search of outer waters by a learned potential (OrbMol-v2, with a cheap continuum), with a closed-shell stand-in for the centre, 6 runs (51 to 62 atoms): 748 to 1,596 s each on 32 vCPUs (AMD EPYC, Intel Xeon).", "vibrations with outer waters by B3LYP-D4 in C-PCM water, in PySCF, 13 runs (47 to 62 atoms): 1,407 to 3,570 s each on 32 vCPUs (AMD EPYC, Intel Xeon).", "def2-TZVPD single points in PySCF, in three functionals in SMD water, 9 runs (47 to 51 atoms): 655 to 1,094 s each on 16 vCPUs (AMD EPYC, Intel Xeon).", "a search by a learned potential (OrbMol-v2, with a cheap continuum), with single points by B3LYP-D4 in C-PCM water in PySCF (29 atoms): 404 s on 16 vCPUs (AMD EPYC).", "a search by a learned potential (OrbMol-v2, with a cheap continuum), with single points and forces by B3LYP-D4 in C-PCM water in PySCF, 2 runs (29 atoms): 626 to 767 s each on 16 vCPUs (AMD EPYC).", "def2-TZVPD single points in PySCF, in four functionals in SMD water, and in ωB97M-V also in C-PCM and a vacuum, 2 runs (26 atoms): 461 to 633 s each on 8 vCPUs (AMD EPYC).", "def2-TZVPD single points in PySCF, in three functionals in SMD water, 3 runs (56 to 62 atoms): 1,082 to 1,460 s each on 32 vCPUs (AMD EPYC).", "relaxation with outer waters by B3LYP-D4 in C-PCM water, in PySCF, 2 runs (62 atoms): 736 to 969 s each on 32 vCPUs (AMD EPYC, Intel Xeon)."]}